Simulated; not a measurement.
{"formula": "ReSi2O3(PO4)3", "space_group": "P-1", "property": "band gap under pressure", "method": {"name": "r²SCAN, from cells of slightly less and more volume with the shape and atoms relaxed, at 0 K", "program": "dft", "known_error": "In our tests of r²SCAN on nine mostly stiff crystals without moments, the gap's dE/d ln V was on average 1.0 eV from the measured one and its dE/dP 7 meV per GPa, though a soft crystal's error per GPa can be many times that."}, "notes": ["The slopes leave out spin–orbit coupling, which can change them.", "The remaining notes are on the crystal's structure and ground state.", "The gap in r²SCAN is typically 20 to 30% too narrow, by our tests."], "values": {"gap_slope_with_pressure_meV_per_GPa": 53.3, "gap_slope_with_log_volume_eV": -1.87, "least_direct_gap_slope_with_log_volume_eV": -1.82, "hydrostatic_bulk_modulus_GPa": 35.0}, "structure": {"cell": {"a": 7.896, "b": 7.896, "c": 10.906, "alpha": 73.05, "beta": 84.97, "gamma": 60.1}, "sites": [["Re", "2i", 0.2294, 0.9707, 0.9245], ["Si", "2i", 0.1615, 0.179, 0.4735], ["Si", "2i", 0.4841, 0.5685, 0.3472], ["P", "2i", 0.0847, 0.6218, 0.3272], ["P", "2i", 0.1646, 0.8175, 0.674], ["P", "2i", 0.4768, 0.0685, 0.6715], ["O", "1a", 0, 0, 0], ["O", "1h", 0.5, 0.5, 0.5], ["O", "2i", 0.0283, 0.1432, 0.3748], ["O", "2i", 0.0391, 0.7362, 0.4285], ["O", "2i", 0.0439, 0.2517, 0.7953], ["O", "2i", 0.0749, 0.4279, 0.3772], ["O", "2i", 0.1374, 0.8744, 0.7973], ["O", "2i", 0.2561, 0.9219, 0.572], ["O", "2i", 0.2798, 0.0983, 0.0021], ["O", "2i", 0.3009, 0.5665, 0.2933], ["O", "2i", 0.3029, 0.2157, 0.5735], ["O", "2i", 0.3164, 0.5824, 0.7061], ["O", "2i", 0.3596, 0.097, 0.3767], ["O", "2i", 0.3773, 0.726, 0.009], ["O", "2i", 0.4221, 0.9636, 0.7968], ["O", "2i", 0.4506, 0.7988, 0.2925]], "relaxed_in": "r²SCAN", "starting_structure": "a calculated one from the Materials Project"}, "ground_state": {"method": "r²SCAN", "program": "dft", "energy_above_hull_meV_per_atom": 0, "band_gap_eV": 2.62, "band_gap_with_spin_orbit_eV": 2.54, "magnetic_order": "none"}, "notes_on_the_results": {"notes": ["With 2% less and more volume (steps of 0.02 in ln V), and the shape and atoms relaxed, the pressure changes by +0.77 and −0.63 GPa, which is a bulk modulus of 35.0 GPa. Each 1% of volume changes a by 0.24%, b by 0.23% and c by 0.51%, and the angles too.", "The r²SCAN gap changes by +38 meV when squeezed and by −37 meV when stretched, so dE/d ln V is −1.87 eV and dE/dP is 53.3 meV per GPa.", "The least direct gap changes by +37 meV when squeezed and by −36 meV when stretched, so its dE/d ln V is −1.82 eV and its dE/dP is 52.0 meV per GPa."]}, "run_times": {"this_property": ["r²SCAN relaxation in a fixed cell, 11 runs (42 atoms, 75 k-points): from 50 s (4 steps) to 1.7 min (7 steps) on 16 vCPUs (AMD EPYC), summing to 14 min.", "r²SCAN single point with band energies, 3 runs (42 atoms, 18 k-points): from 18 s (bands at 42 k-points) to 20 s (bands at 54 k-points) on 16 vCPUs (AMD EPYC), summing to 56 s.", "Together these used 4.0 vCPU-hours."]}}